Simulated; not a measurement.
{"formula": "WMo3", "space_group": "R-3m", "property": "relaxed structure and formation energy", "method": {"name": "r²SCAN", "program": "dft", "known_error": "On alloys and other crystals with few anions or none in our tests, it missed measured formation enthalpies by 0.05 eV per atom and volumes by 1.5% on average. Its competing phases and elements may have used one too. Put on one zero, their energies agreed within 0.13 meV per atom in nine of ten, but about one magnetic run in fifty ended in another state."}, "notes": ["A learned potential took the relaxation's first steps, and DFT finished it. No distortion of lower symmetry was looked for, except any that an order of spins or orbitals brings, so the crystal may be unstable against one.", "The values with spin–orbit coupling rest on a further run, with no atom moved. All the others leave it out.", "The hull is built from a list of measured and predicted phases of these elements, in the same method. Most of those were relaxed by a learned potential and then loosely by DFT, which in a few left the potential's cell as it was.", "In our tests the cohesive energies of 22 transition metals missed by 0.4 eV per atom on average, and a compound carries its elements' errors in proportion.", "The states at the Fermi level are averaged over about 0.1 eV.", "The formation energy is relative to bcc W and bcc Mo."], "caution": "Some of these results are doubtful; see the notes after them.", "values": {"formation_energy_eV_per_atom": 0.001, "energy_above_hull_meV_per_atom": 4, "cohesive_energy_eV_per_atom": 6.21, "band_gap_eV": 0.0, "states_at_fermi_level_per_eV_per_atom": 0.5, "unenhanced_sommerfeld_coefficient_mJ_per_K2_per_mol_of_atoms": 1.19, "density_g_per_cm3": 12.46, "volume_Å3_per_atom": 15.72, "magnetic_order": "none", "formation_energy_with_spin_orbit_eV_per_atom": 0.005, "band_gap_with_spin_orbit_eV": 0.0, "states_at_fermi_level_with_spin_orbit_per_eV_per_atom": 0.5, "dimensions_of_bonding": 3, "is_polar": false, "nearest_neighbours_Å": {"Mo–Mo": 2.73, "W–Mo": 2.73}, "neighbours": {"W": "12 Mo (6 at 2.73 and 6 at 3.16 Å) and 2 W at 2.73 Å", "Mo": "10 Mo (6 at 2.73 and 4 at 3.16 Å) and 4 W (2 at 2.73 and 2 at 3.16 Å)"}, "lowest_mixture_of_other_formulas": [{"formula": "WMo", "space_group": "Pm-3m", "share_of_atoms": 0.5, "formation_energy_eV_per_atom": -0.008, "structure_is_from": "OQMD"}, {"formula": "Mo", "share_of_atoms": 0.5}], "energy_above_that_mixture_meV_per_atom": 4}, "structure": {"cell": {"a": 8.925, "c": 2.734}, "sites": [["W", "3a", 0, 0, 0], ["Mo", "9e", 0.5, 0, 0]], "relaxed_in": "r²SCAN", "before_relaxation": {"source": "a calculated one from the Alexandria database", "space_group": "R-3m", "cell": {"a": 8.961, "c": 2.747}, "sites": [["W", "3a", 0, 0, 0], ["Mo", "9e", 0.5, 0, 0]]}}, "notes_on_the_results": {"notes": ["Another structure of this formula, one from OQMD in space group Fm-3m, lies 3 meV per atom below the crystal, which counts as a tie, and has nearly the same volume.", "No lower state came from starting with parallel or opposed spins."]}, "run_times": {"relaxation_and_ground_state": ["The learned potential PET-MAD, first guess at the structure, which DFT may not use (4 atoms): 8 s on 4 vCPUs (Intel Xeon).", "r²SCAN single point, 10 runs: from 6 s (4 atoms, 512 k-points, light settings) to 13 s (8 atoms, 256 k-points, spin-polarised, light settings) on 4 vCPUs (AMD EPYC), summing to 78 s.", "r²SCAN relaxation (4 atoms, 686 k-points, 5 steps): 7 s on 4 vCPUs (AMD EPYC).", "r²SCAN relaxation (4 atoms, 3,456 k-points, 5 steps): 12 s on 16 vCPUs (AMD EPYC).", "r²SCAN single point with band energies (4 atoms, 686 k-points, bands at 371 k-points): 9 s on 4 vCPUs (AMD EPYC).", "r²SCAN single point with density of states (4 atoms, 2,500 k-points): 9 s on 4 vCPUs (AMD EPYC).", "r²SCAN+SOC single point with density of states (4 atoms, 2,500 k-points): 13 s on 16 vCPUs (AMD EPYC).", "Together these used 14 vCPU-minutes."]}}